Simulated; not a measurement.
{"formula": "ReTc", "space_group": "P-6m2", "property": "electric field gradients and quadrupole couplings", "method": {"name": "r²SCAN", "program": "dft", "known_error": "In our tests on 74 crystals, 83 quadrupole couplings of various elements lay typically 10% from the measured ones, and within 25% four times in five, though small ones can be far off."}, "notes": ["The gradients are for atoms at rest. Vzz is the tensor's principal value of largest size. A coupling is the size of eQVzz/h, for the isotope's tabulated quadrupole moment Q (Stone, IAEA, INDC(NDS)-0833, 2021). The gradients are calculated with harder PAW data than usual, which can change the gradients at elements other than Re by about a tenth.", "Spin–orbit coupling is left out, which can move the gradients at and beside Re. In our tests it moved some heavy elements' by next to nothing, and Bi's in Bi₂Se₃ by over half."], "caution": "Some of these results are doubtful; see the notes after them.", "structure": {"cell": {"a": 2.746, "c": 4.429}, "sites": [["Re", "1a", 0, 0, 0], ["Tc", "1d", "1/3", "2/3", 0.5]], "relaxed_in": "r²SCAN", "starting_structure": "a calculated one from the Materials Project"}, "values": {"sites": {"Re": {"Vzz_1e21_V_per_m2": 2.25, "asymmetry": 0.0, "Vzz_axis": "along c", "isotope": "187Re", "quadrupole_coupling_size_MHz": 105, "highest_NQR_line_MHz": 31.6}, "Tc": {"Vzz_1e21_V_per_m2": -5.53, "asymmetry": 0.0, "isotope": "99Tc", "quadrupole_coupling_size_MHz": 17.2, "highest_NQR_line_MHz": 2.87}}}, "ground_state": {"method": "r²SCAN", "program": "dft", "energy_above_hull_meV_per_atom": 2, "magnetic_order": "none"}, "notes_on_the_results": {"notes": ["By Löwdin's projections, Re's d orbitals hold 5.95 electrons, and dxy + dx²−y² − (dxz + dyz)/2 − dz² is +0.03, with z along the axis of Vzz. These counts move charge from anions to cations, so they compare only between sites with like neighbours, and to about 0.03 electron. A positive imbalance makes Vzz more positive, but uneven p orbitals, which aren't counted, often outweigh it.", "At Tc, a coarser mesh of k-points may change the gradient by up to a quarter, or by 0.04 × 10²¹ V/m² where it is small."]}, "run_times": {"this_property": ["r²SCAN single point with electric field gradients, 2 runs (2 atoms, 800 eV cutoff): 26 s (17,100 k-points) and 59 s (42,025 k-points) on 4 vCPUs (AMD EPYC).", "r²SCAN single point (2 atoms, 8,640 k-points): 18 s on 4 vCPUs (Intel Xeon).", "Together these used 6.9 vCPU-minutes."]}}